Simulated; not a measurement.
{"formula": "LaGaSi2", "space_group": "P-3m1", "property": "Bader charges", "method": {"name": "r²SCAN, with Bader's analysis of the density", "program": "our DFT code", "known_error": "In our tests on over 100 crystals, our DFT code's and VASP's mean charges of an element differed by 0.01 e in the median, and by about 0.3 e at most, in perchlorates, where our DFT code's match a calculation with all the electrons."}, "notes": ["Sites are numbered by element in the order of the structure's list, and are given only where an element's atoms differ by 0.05 e or more.", "A Bader charge is not an oxidation state: in a salt it's usually smaller, and in an alloy it also counts how the atoms share the space.", "Our own script averages the atoms' charges, and gives any maximum of the density on a bond between two like atoms of a non-metal or metalloid to those atoms.", "Electrons between the atoms, as in an electride, count as an atom's unless the density has a maximum there."], "structure": {"cell": {"a": 4.187, "c": 11.405}, "sites": [["La", "2c", 0, 0, 0.1854], ["Ga", "2d", "1/3", "2/3", 0.4114], ["Si", "2d", "1/3", "2/3", 0.0062], ["Si", "2d", "1/3", "2/3", 0.6365]], "relaxed_in": "r²SCAN", "starting_structure": "a calculated one from the Alexandria database"}, "values": {"mean_charges_e": {"La": 1.42, "Ga": 0.2, "Si": -0.81}, "charges_of_unlike_sites_e": {"Si1": -0.77, "Si2": -0.84}, "mean_basin_volumes_Å3": {"La": 22.9, "Ga": 18.1, "Si": 22.8}}, "ground_state": {"method": "r²SCAN", "program": "our DFT code", "energy_above_hull_meV_per_atom": 94, "magnetic_order": "none"}, "run_times": {"this_property": ["Our DFT code, r²SCAN single point with Bader charges (8 atoms, 576 k-points): 20 s on 4 vCPUs (AMD EPYC)."]}}